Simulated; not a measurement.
{"formula": "Y4Zn", "space_group": "C2/m", "property": "altermagnetism and spin splitting", "method": {"name": "r²SCAN", "program": "dft", "known_error": "Its classing of a given order agreed with a second analysis for all 137 antiferromagnets in our tests, so it is as sure as the calculated order and structure."}, "notes": ["The remaining notes are on the crystal's structure and ground state.", "The crystal's structure is within 0.1 Å of space group I4/m."], "caution": "The crystal's structure or ground state is in some doubt; see the notes after the results.", "structure": {"cell": {"a": 12.68, "b": 3.616, "c": 8.963, "beta": 134.67}, "sites": [["Y", "4i", 0.0782, 0, 0.3429], ["Y", "4i", 0.2623, 0, 0.1857], ["Zn", "2b", 0, 0.5, 0]], "relaxed_in": "r²SCAN", "starting_structure": "a calculated one from the Alexandria database"}, "values": {"is_altermagnet": false, "largest_spin_moment_within_a_sphere_μB": 0.14}, "ground_state": {"method": "r²SCAN", "program": "dft", "energy_above_hull_meV_per_atom": 26, "magnetic_order": "antiferromagnetic"}, "notes_on_the_results": {"notes": ["In the calculated order, spins are parallel out to 3.51 Å, and opposed in half of the Y2–Y2 pairs at 3.61 Å and in none of the Y1–Y1 pairs at 3.62 Å. An element's sites are numbered as they come in the structure. The real crystal's pattern can be another.", "It isn't an altermagnet, since a translation takes one spin's atoms to the other's, which makes the two spins' bands the same at every k-point. None of the orders that were searched is one.", "The remaining notes are on the crystal's structure and ground state.", "The crystal's relaxation began in space group C2/m with 10 atoms in the primitive cell, and ended within 0.03 Å of a smaller cell in that group.", "DFT often gives a metal weak moments that the real one lacks, so this one's may not be real."]}}